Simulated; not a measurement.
{"formula": "Y3CuSiS7", "space_group": "P6_3", "property": "surface energy and band edges", "of": {"face": "(1 1 -2 1)", "terminations": ["S, with S at 0.37 Å, S at 0.92 Å, S at 1.05 Å, Cu at 1.25 Å, Y at 1.47 Å, S at 1.61 Å, Y2Si (out of Y2SiS) at 1.76 Å and S at 2.24 Å beneath it as cut", "S (out of Y2SiS), with S at 1.06 Å, S at 1.60 Å and Si at 1.93 Å beneath it as cut"]}, "method": {"name": "r²SCAN on a slab", "program": "dft"}, "notes": ["The cut isn't flat, but goes round some atoms.", "The cut breaks 16.2 Y–S (2.76 to 3.14 Å), 1.5 Y–Cu (3.11 Å) and 0.8 Cu–Cu (2.85 Å) bonds per nm², for the two new faces together.", "The Y–Cu and Cu–Cu pairs were taken for bonds by their distances alone. Here those atoms are at most weakly bonded to each other, so those pairs are better read as contacts.", "The slab's two sides differ, so its energy and stress are their means, and any pair of numbers is in the order of the terminations.", "The slab is bare and stoichiometric. A learned potential (PET-OMat) chose its cut.", "The remaining notes are on the crystal's structure and ground state.", "r²SCAN puts Cu's and Ag's filled d levels too high, so such a compound's gap is typically 0.6 to 1.1 eV too narrow, and can close."], "caution": "Some of these results are doubtful; see the notes after them.", "structure": {"cell": {"a": 9.887, "c": 5.704}, "sites": [["Y", "6c", 0.1291, 0.3574, 0], ["Cu", "2a", 0, 0, 0.4558], ["Si", "2b", "1/3", "2/3", 0.5892], ["S", "2b", "1/3", "2/3", 0.2209], ["S", "6c", 0.0941, 0.2565, 0.4713], ["S", "6c", 0.1072, 0.5835, 0.7375]], "relaxed_in": "r²SCAN", "starting_structure": "a calculated one from the Materials Project", "slab": {"atoms": 120, "thickness_A": 18.7, "surface_cell": {"a": 11.41, "b": 11.41, "gamma": 97.2}}}, "values": {"mean_surface_energy_J_per_m2": null, "ionisation_energy_eV": null, "electron_affinity_eV": null}, "ground_state": {"method": "r²SCAN", "program": "dft", "energy_above_hull_meV_per_atom": 0, "magnetic_order": "none"}, "notes_on_the_results": {"notes": ["As cut, the slab has an electric field inside, from a polar cut or from charge that passes between its sides, and it wasn't relaxed. Another termination of this face needn't have one. Such a field tilts a slab's levels, and makes its energy depend on its thickness. So its figures are unreliable, and none is given as a value."], "on_the_method": {"known_error": "None applies, since it gives no value."}}, "run_times": {"this_property": ["The learned potential PET-OMat, first guess at the structure, which DFT may not use (24 atoms): 12 s on 4 vCPUs (Intel Xeon).", "The learned potential PET-OMat, screening and relaxations of candidate slabs, 5 runs (at most 128 atoms): from 64 s (1 face) to 5.1 min (13 faces) on 16 vCPUs (Intel Xeon), summing to 11 min.", "r²SCAN relaxation in a fixed cell, 6 runs (cell with vacuum): from 26 s (48 atoms, 6 k-points, 5 steps) to 1.9 min (120 atoms, 3 k-points, 6 steps) on 16 vCPUs (AMD EPYC), summing to 6.4 min.", "r²SCAN single point, 23 runs: from 20 s (72 atoms, 3 k-points, cell with vacuum) to 8.6 min (120 atoms, 30 k-points, cell with vacuum) on 16 vCPUs (AMD EPYC), summing to 48 min.", "r²SCAN single point, 5 runs (24 atoms): from 23 s to 45 s (both of those: 36 k-points) on 4 vCPUs (AMD EPYC), summing to 2.8 min.", "r²SCAN single point with band energies, 3 runs (bands at 18 k-points, cell with vacuum): from 1.9 min (72 atoms, 12 k-points) to 6.3 min (120 atoms, 8 k-points) on 16 vCPUs (AMD EPYC), summing to 12 min.", "r²SCAN single point with band energies (24 atoms, 36 k-points, bands at 1 k-point): 26 s on 4 vCPUs (AMD EPYC).", "HSE06 single point with band energies (24 atoms, 36 k-points, bands at 2 k-points): 61 s on 16 vCPUs (AMD EPYC).", "HSE06 single point, 3 runs (cell with vacuum): from 22 min (48 atoms, 6 k-points) to 37 min (72 atoms, 3 k-points) on 16 vCPUs (AMD EPYC), summing to 88 min.", "Together these used 45 vCPU-hours.", "These runs were for 9 cuts of its faces together."]}}